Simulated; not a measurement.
{"formula": "SrAg3Mn4O12", "space_group": "Im-3", "property": "magnetocrystalline anisotropy and orbital moments", "method": {"name": "r²SCAN with spin–orbit coupling, by second variation with a local stand-in for r²SCAN's exchange–correlation kernel in the spins' response", "program": "dft", "known_error": "On 20 ferromagnetic metals in our tests, given their measured structures and orders, it had the measured easy direction for 15 and the anisotropy constant within a factor of two for 10, but another order can reverse its sign."}, "notes": ["These values belong to the calculated collinear order, which may well not be the real one, and another order would have others.", "The finest k-mesh has 216 points, with 122 empty bands and a smearing of 0.1 eV.", "By its cubic symmetry the crystal has no anisotropy of second order.", "The remaining notes are on the crystal's structure and ground state.", "r²SCAN+U can choose the wrong magnetic order, or give one to a crystal that really has none."], "caution": "The crystal's structure or ground state is in some doubt; see the notes after the results.", "values": {"anisotropy_constant_MJ_per_m3": null}, "structure": {"cell": {"a": 7.521}, "sites": [["Ag", "6b", 0, 0.5, 0.5], ["Sr", "2a", 0, 0, 0], ["Mn", "8c", 0.25, 0.25, 0.25], ["O", "24g", 0, 0.1845, 0.3005]], "relaxed_in": "r²SCAN+U (U = 1.7 eV on Mn)", "starting_structure": "a calculated one from the Open Quantum Materials Database"}, "ground_state": {"method": "r²SCAN+U", "program": "dft", "energy_above_hull_meV_per_atom": 39, "magnetic_order": "ferromagnetic", "kind_of_order_is_decided_in_this_method": false}, "notes_on_the_results": {"notes": ["None of the figures below is given as a value, since it is an oxide or a halide that comes out as a metal, which is often false and then spoils the anisotropy.", "Spin–orbit coupling is added to the collinear state by second variation. In r²SCAN the spin moments within atomic spheres are Mn 3.02 μB. This calculation leaves out the U, so its moments and gap differ from the ground state's. The net spin moment gives μ₀M = 0.74 T.", "Orbital moments within atomic spheres, in second variation, with the spins along a, and positive where parallel to the atom's spin: Mn −0.013 μB.", "The remaining notes are on the crystal's structure and ground state.", "The magnetic order is undecided, since the lowest states are too close to rank with confidence.", "The crystal comes out as a metal with its U, which suits insulators: a U favours moments, and an order of charges or orbitals that would open a gap can be missed."]}, "run_times": {"this_property": ["r²SCAN single point with force-theorem magnetic anisotropy (20 atoms, 6×6×6 k-mesh, spin-polarised): 26 s on 16 vCPUs (Intel Xeon)."]}}